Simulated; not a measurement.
{"series": "Core levels after adsorption of the compounds MMe3 on bare anatase TiO₂(101)", "what_changes": "the central atom M", "about": "These values are gathered from the members' own records, and the series may have further members that aren't given here. A pair of members is compared in the methods that have both. The methods disagree on it if two put it in opposite orders, each by more than any stated margin, and it's otherwise too close to tell if one is within that margin. Signs are counted likewise. A percentage is null where the mean size is within the margin. Agreement between methods doesn't show that they're right.", "quantities": [{"quantity": "shift of the named atom's line from the free molecule's, in eV", "methods_and_checks": ["Plane-wave PAW DFT in VASP 6.6.1, as the difference of total energies with and without a core hole, corrected on a surface for the hole's periodic images. Each functional takes the same structure, which r²SCAN+rVV10 in our DFT code relaxed, mostly from a learned potential's proposal. Each element's binding energies are tied to one measured line, so the functionals' agreement on their size shows little, and it's their changes between members that test them. The runs have a frozen core, and on our test molecules r²SCAN's 2p shifts of Al, Si, P and S were on average 6 to 7% larger than all-electron PySCF's, by up to 0.6 eV, and some metals' were off by as large a share or more. A small shift whose initial- and final-state parts nearly cancel can be off by a larger one. A member with unlike atoms of an element gives the sort that its note names. Unless the quantity names an element, that atom can be of another element from one member to the next, as the one that binds comes first. Outside metals each face has its own zero, its vacuum level, so a change of binding energy between faces includes that of their potentials, and spectra wouldn't show it as it stands. Members can differ in their site and coverage, and their own records have the known errors."], "members": [{"member": "AlMe3", "note": "2p3/2 of Al in AlMe3, bonded to 3 C, and to O of the surface; counted from free AlMe3's Al bonded to 3 C; its sort is unchecked against measurements", "r²SCAN": -1.56, "HSE06": -1.55, "PBEsol": -1.63}, {"member": "GaMe3", "note": "2p3/2 of Ga in GaMe3, bonded to 3 C, and to O of the surface; counted from free GaMe3's Ga bonded to 3 C; its sort is unchecked against measurements", "r²SCAN": -1.79, "HSE06": -1.78, "PBEsol": -1.83}, {"member": "InMe3", "note": "3d5/2 of In in InMe3, bonded to 3 C, and to O of the surface; counted from free InMe3's In bonded to 3 C; its sort is unchecked against measurements", "r²SCAN": -1.52, "HSE06": -1.5, "PBEsol": -1.56}], "agreement": {"margin": 0.1, "all methods": {"on_each_member's_sign": {"agree": 3, "disagree": 0}, "on_each_pair's_order": {"agree": 2, "disagree": 0, "too_close_to_tell": 1}}, "HSE06 against r²SCAN": {"on_each_member's_sign": {"agree": 3, "disagree": 0}, "on_each_pair's_order": {"agree": 2, "disagree": 0, "too_close_to_tell": 1}, "mean_difference": 0.0133, "mean_absolute_difference_as_percent_of_the_mean_size": 0.8, "mean_absolute_difference_in_changes_between_members_as_percent_of_their_mean_size": 3.7}, "PBEsol against r²SCAN": {"on_each_member's_sign": {"agree": 3, "disagree": 0}, "on_each_pair's_order": {"agree": 2, "disagree": 0, "too_close_to_tell": 1}, "mean_difference": -0.05, "mean_absolute_difference_as_percent_of_the_mean_size": 3.1, "mean_absolute_difference_in_changes_between_members_as_percent_of_their_mean_size": 11.1}}}, {"quantity": "C 1s binding energy from the clean face's vacuum level, in eV", "methods_and_checks": ["Plane-wave PAW DFT in VASP 6.6.1, as the difference of total energies with and without a core hole, corrected on a surface for the hole's periodic images. Each functional takes the same structure, which r²SCAN+rVV10 in our DFT code relaxed, mostly from a learned potential's proposal. Each element's binding energies are tied to one measured line, so the functionals' agreement on their size shows little, and it's their changes between members that test them. The runs have a frozen core, and on our test molecules r²SCAN's 2p shifts of Al, Si, P and S were on average 6 to 7% larger than all-electron PySCF's, by up to 0.6 eV, and some metals' were off by as large a share or more. A small shift whose initial- and final-state parts nearly cancel can be off by a larger one. A member with unlike atoms of an element gives the sort that its note names. Unless the quantity names an element, that atom can be of another element from one member to the next, as the one that binds comes first. Outside metals each face has its own zero, its vacuum level, so a change of binding energy between faces includes that of their potentials, and spectra wouldn't show it as it stands. Members can differ in their site and coverage, and their own records have the known errors."], "members": [{"member": "AlMe3", "note": "1s of C in AlMe3, bonded to 3 H and Al, and to Ti of the surface; its sort is unchecked against measurements", "r²SCAN": 288.61, "HSE06": 288.7, "PBEsol": 288.68}, {"member": "GaMe3", "note": "1s of C in GaMe3, bonded to 3 H and Ga; its sort is unchecked against measurements", "r²SCAN": 288.33, "HSE06": 288.38, "PBEsol": 288.39}, {"member": "InMe3", "note": "1s of C in InMe3, bonded to 3 H and In; its sort is unchecked against measurements", "r²SCAN": 288.32, "HSE06": 288.38, "PBEsol": 288.39}], "agreement": {"margin": 0.1, "all methods": {"on_each_member's_sign": {"agree": 3, "disagree": 0}, "on_each_pair's_order": {"agree": 2, "disagree": 0, "too_close_to_tell": 1}}, "HSE06 against r²SCAN": {"on_each_member's_sign": {"agree": 3, "disagree": 0}, "on_each_pair's_order": {"agree": 2, "disagree": 0, "too_close_to_tell": 1}, "mean_difference": 0.0667, "mean_absolute_difference_as_percent_of_the_mean_size": 0.0, "mean_absolute_difference_in_changes_between_members_as_percent_of_their_mean_size": 13.8}, "PBEsol against r²SCAN": {"on_each_member's_sign": {"agree": 3, "disagree": 0}, "on_each_pair's_order": {"agree": 2, "disagree": 0, "too_close_to_tell": 1}, "mean_difference": 0.0667, "mean_absolute_difference_as_percent_of_the_mean_size": 0.0, "mean_absolute_difference_in_changes_between_members_as_percent_of_their_mean_size": 3.4}}}, {"quantity": "shift from the substrate's own line, of a surface atom that the species has changed, in eV", "methods_and_checks": ["Plane-wave PAW DFT in VASP 6.6.1, as the difference of total energies with and without a core hole, corrected on a surface for the hole's periodic images. Each functional takes the same structure, which r²SCAN+rVV10 in our DFT code relaxed, mostly from a learned potential's proposal. Each element's binding energies are tied to one measured line, so the functionals' agreement on their size shows little, and it's their changes between members that test them. The runs have a frozen core, and on our test molecules r²SCAN's 2p shifts of Al, Si, P and S were on average 6 to 7% larger than all-electron PySCF's, by up to 0.6 eV, and some metals' were off by as large a share or more. A small shift whose initial- and final-state parts nearly cancel can be off by a larger one. A member with unlike atoms of an element gives the sort that its note names. Unless the quantity names an element, that atom can be of another element from one member to the next, as the one that binds comes first. Outside metals each face has its own zero, its vacuum level, so a change of binding energy between faces includes that of their potentials, and spectra wouldn't show it as it stands. Members can differ in their site and coverage, and their own records have the known errors."], "members": [{"member": "AlMe3", "note": "2p3/2 of surface Ti bonded to 5 O, and to C of the species; its own record has a doubt; its sort is unchecked against measurements. Its energy was slow to settle, probably as electrons drifted into a level that the hole pulls down, so every functional's value may include some or all of that transfer.", "PBEsol": -0.1}, {"member": "GaMe3", "note": "1s of surface O bonded to 2 Ti, and to Ga of the species; its sort is unchecked against measurements", "r²SCAN": 0.13, "HSE06": 0.11, "PBEsol": 0.13}, {"member": "InMe3", "note": "1s of surface O bonded to 2 Ti, and to In of the species; its sort is unchecked against measurements", "r²SCAN": 0.08, "HSE06": 0.06, "PBEsol": 0.07}]}]}